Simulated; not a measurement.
{"formula": "NaCuCd2F8", "space_group": "Cmmm", "property": "Bader charges", "method": {"name": "r²SCAN, with Bader's analysis of the density", "program": "our DFT code", "known_error": "In our tests on over 100 crystals, our DFT code's and VASP's mean charges of an element differed by 0.01 e in the median, and by about 0.3 e at most, in perchlorates, where our DFT code's match a calculation with all the electrons."}, "notes": ["Sites are numbered by element in the order of the structure's list, and are given only where an element's atoms differ by 0.05 e or more.", "A Bader charge is not an oxidation state: in a salt it's usually smaller, and in an alloy it also counts how the atoms share the space.", "Our own script averages the atoms' charges, and gives any maximum of the density on a bond between two like atoms of a non-metal or metalloid to those atoms.", "The remaining notes are on the crystal's structure and ground state.", "r²SCAN can choose the wrong magnetic order, or give one to a crystal that really has none."], "caution": "The crystal's structure or ground state is in some doubt; see the notes after the results.", "structure": {"cell": {"a": 6.941, "b": 6.958, "c": 6.798}, "sites": [["Na", "2a", 0, 0, 0], ["Cu", "2d", 0, 0, 0.5], ["Cd", "4l", 0, 0.5, 0.2531], ["F", "4g", 0.3075, 0, 0], ["F", "4h", 0.2771, 0, 0.5], ["F", "8n", 0, 0.184, 0.2955]], "relaxed_in": "r²SCAN", "starting_structure": "a calculated one from the Alexandria database"}, "values": {"mean_charges_e": {"Na": 0.91, "Cu": 1.77, "Cd": 1.53, "F": -0.72}, "charges_of_unlike_sites_e": {"F1": -0.77, "F2": -0.7, "F3": -0.7}, "mean_basin_volumes_Å3": {"Na": 8.4, "Cu": 7.1, "Cd": 14.5, "F": 15.0}}, "ground_state": {"method": "r²SCAN", "program": "our DFT code", "energy_above_hull_meV_per_atom": 33, "magnetic_order": "antiferromagnetic"}, "notes_on_the_results": {"notes": ["The remaining notes are on the crystal's structure and ground state.", "Without a U, the gap in r²SCAN of a compound with moments on an open d shell can be several times too narrow."]}, "run_times": {"this_property": ["Our DFT code, r²SCAN single point with Bader charges (24 atoms, 128 k-points, spin-polarised): 44 s on 16 vCPUs (Intel Xeon)."]}}